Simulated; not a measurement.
{"material": "Mo₀.₇₅W₀.₂₅Se₂ on PtSeS", "family": "stacked monolayers of transition-metal dichalcogenides", "design": {"first": "PtSeS", "second": "Mo0.75W0.25Se2"}, "what": "The band offsets of one monolayer on another. The barrier for an electron is the second sheet's conduction edge less the first's, and for a hole the first's valence edge less the second's. Where a sheet's two faces are of different elements, the one named last faces the other sheet. A polar sheet's free structure may be given either way up. No sheet's stability was tested. Structures are Cartesian, in Å.", "method": "Each free sheet is relaxed in r²SCAN+rVV10 within its structure type, after a rough relaxation in PBEsol. Its band edges against the vacuum are HSE06's, with r²SCAN's shift by spin–orbit coupling. A slightly strained common cell, relaxed in r²SCAN+rVV10, adds the dipole that joining makes. It stands for a twisted or incommensurate stack, on which the spacing and binding depend. The sheets' mixing of states and screening of each other are left out, as are excitons, and an alloy is one ordered cell. All is in VASP, without spin polarisation.", "check_against_measurements": {"summary": "Five measured barriers for electrons, all between dichalcogenides of Mo, W or Pt, were missed by 0.07 eV on average, and the difference between two that share a sheet by 0.13 eV, against 0.29 for predicting no change. Three are differences of excitons' energies that neglect their binding, so are probably too small (Baranowski 2017, Catanzaro 2023, Zhao 2024), one is converted from a valence offset (Li 2021, with Goryca 2019's gaps), and the only one from tunnelling spectra was missed by 0.26 eV (Zhang 2025). No polar sheet, no sheet of Zr, Hf or Pd, and no gap or binding energy was checked.", "properties": {"barrier for electrons": {"bar": "missed, with only five measured junctions and four independent changes, where it asks for six of each (their error in a change was 0.13 eV, against 0.29 for predicting none)", "least_change_taken_as_resolved": "0.3 eV"}}, "failed": {"barrier for holes": "an error in a change of 1.12 eV, against a bar of 0.35 and 1.07 for predicting no change, mostly through three doubtful measurements among nine"}}, "first": {"name": "PtSeS", "formula": "PtSeS", "structure_type": "octahedra, like CdI₂", "edges_against_the_facing_vacuum_eV": {"r2SCAN": {"valence": -6.623, "conduction": -4.838}, "HSE06": {"valence": -6.923, "conduction": -4.655}, "HSE06_with_spin_orbit_shift": {"valence": -6.786, "conduction": -4.675}}, "edges_in_this_cell's_zone": ["Γ", "0.45 Å⁻¹ from Γ"], "gap_eV": 2.111, "least_direct_gap_eV": 2.29, "vacuum_rise_from_far_to_facing_side_eV": 0.744, "before_relaxing": {"symbols": ["S", "Pt", "Se"], "cell": [[3.4463, 0.0, 0.0], [-1.72315, 2.984583, 0.0], [0.0, 0.0, 16.970596]], "positions": [[-0.0, 1.989722, 7.0], [0.0, 0.0, 8.359818], [1.72315, 0.994861, 9.970596]]}, "relaxed": {"symbols": ["S", "Pt", "Se"], "cell": [[3.606292, 0.0, 0.0], [-1.803146, 3.12314, 0.0], [0.0, 0.0, 16.576884]], "positions": [[-0.0, 2.082093, 7.0], [-0.0, 0.0, 8.224162], [1.803146, 1.041047, 9.576884]]}}, "second": {"name": "Mo0.75W0.25Se2", "formula": "Mo3WSe8", "structure_type": "trigonal prisms, with the metals ordered in a 2×2 cell", "edges_against_the_facing_vacuum_eV": {"r2SCAN": {"valence": -5.492, "conduction": -3.923}, "HSE06": {"valence": -5.688, "conduction": -3.773}, "HSE06_with_spin_orbit_shift": {"valence": -5.556, "conduction": -3.78}}, "edges_in_this_cell's_zone": ["K", "K"], "gap_eV": 1.776, "least_direct_gap_eV": 1.776, "vacuum_rise_from_far_to_facing_side_eV": -0.0, "before_relaxing": {"symbols": ["Se", "Mo", "Se", "Se", "Mo", "Se", "Se", "Mo", "Se", "Se", "W", "Se"], "cell": [[6.7072, 0.0, 0.0], [-3.3536, 5.808606, 0.0], [0.0, 0.0, 17.349461]], "positions": [[-0.0, 1.936202, 7.0], [0.0, 0.0, 8.674731], [-0.0, 1.936202, 10.349461], [-1.6768, 4.840505, 7.0], [-1.6768, 2.904303, 8.674731], [-1.6768, 4.840505, 10.349461], [3.3536, 1.936202, 7.0], [3.3536, 0.0, 8.674731], [3.3536, 1.936202, 10.349461], [1.6768, 4.840505, 7.0], [1.6768, 2.904303, 8.674731], [1.6768, 4.840505, 10.349461]]}, "relaxed": {"symbols": ["Se", "Mo", "Se", "Se", "Mo", "Se", "Se", "Mo", "Se", "Se", "W", "Se"], "cell": [[6.615529, 0.0, 0.0], [-3.307764, 5.729216, 0.0], [0.0, 0.0, 17.323961]], "positions": [[0.001049, 1.910344, 7.00189], [-3.303195, 5.726578, 8.661981], [0.001049, 1.910344, 10.322072], [-1.653882, 4.774347, 7.0], [-1.653882, 2.869885, 8.661981], [-1.653882, 4.774347, 10.323961], [3.306716, 1.910344, 7.00189], [-0.00457, 5.726578, 8.661981], [3.306716, 1.910344, 10.322072], [1.653882, 4.773136, 7.00189], [1.653882, 2.864608, 8.661981], [1.653882, 4.773136, 10.322072]]}}, "alignment": "type II, with electrons in PtSeS and holes in Mo₀.₇₅W₀.₂₅Se₂, 1.02 eV apart", "barriers_from_first_into_second_eV": {"electron": 0.754, "hole": -1.088}, "stack": {"principal_strains": [[0.0088, 0.0088], [-0.0086, -0.0086]], "spacing_A": 3.399, "rigid_binding_meV_per_A2": 16.22, "rise_of_second_sheet_by_the_dipole_eV": -0.142, "before_relaxing": {"symbols": ["S", "Pt", "Se", "S", "Pt", "Se", "S", "Pt", "Se", "S", "Pt", "Se", "S", "Pt", "Se", "S", "Pt", "Se", "S", "Pt", "Se", "S", "Pt", "Se", "S", "Pt", "Se", "S", "Pt", "Se", "S", "Pt", "Se", "S", "Pt", "Se", "S", "Pt", "Se", "Se", "Mo", "Se", "Se", "Mo", "Se", "Se", "Mo", "Se", "Se", "W", "Se", "Se", "Mo", "Se", "Se", "Mo", "Se", "Se", "Mo", "Se", "Se", "W", "Se", "Se", "Mo", "Se", "Se", "Mo", "Se", "Se", "Mo", "Se", "Se", "W", "Se", "Se", "Mo", "Se", "Se", "Mo", "Se", "Se", "Mo", "Se", "Se", "W", "Se"], "cell": [[13.117361, 0.0, 0.0], [-6.558679, 11.359968, 0.0], [0.0, 0.0, 23.239845]], "positions": [[-1.513541, 9.029718, 9.576884], [-3.027082, 10.486124, 8.352722], [-3.531596, 8.447155, 7.0], [2.018056, 8.155875, 9.576884], [0.504515, 9.612281, 8.352722], [1e-06, 7.573312, 7.0], [5.549653, 7.282031, 9.576884], [4.036112, 8.738437, 8.352722], [3.531598, 6.699468, 7.0], [9.08125, 6.408187, 9.576884], [7.567709, 7.864593, 8.352722], [7.063195, 5.825624, 7.0], [-0.504514, 5.534344, 9.576884], [-2.018055, 6.99075, 8.352722], [-2.522569, 4.951781, 7.0], [3.027083, 4.6605, 9.576884], [1.513542, 6.116906, 8.352722], [1.009028, 4.077937, 7.0], [6.55868, 3.786656, 9.576884], [5.045139, 5.243062, 8.352722], [4.540625, 3.204093, 7.0], [10.090277, 2.912813, 9.576884], [8.576736, 4.369218, 8.352722], [8.072222, 2.33025, 7.0], [0.504514, 2.038969, 9.576884], [-1.009027, 3.495375, 8.352722], [11.603819, 1.456406, 7.0], [4.036111, 1.165125, 9.576884], [2.52257, 2.621531, 8.352722], [2.018056, 0.582562, 7.0], [7.567708, 0.291281, 9.576884], [6.054167, 1.747687, 8.352722], [-1.009027, 11.068687, 7.0], [4.540625, 10.777406, 9.576884], [9.585764, 0.873844, 8.352722], [2.52257, 10.194843, 7.0], [-5.045138, 9.903562, 9.576884], [0.0, 0.0, 8.352722], [6.054167, 9.320999, 7.0], [-1.32967, 4.902119, 16.237955], [3.584811, 5.847369, 14.577864], [-1.32967, 4.902119, 12.917773], [1.949671, 4.90332, 16.239845], [0.314531, 5.847368, 14.577864], [1.949671, 4.90332, 12.915884], [10.14906, 2.063928, 16.237955], [1.949671, 3.015224, 14.577864], [10.14906, 2.063928, 12.917773], [0.308961, 2.063929, 16.237955], [-1.32967, 3.009992, 14.577864], [0.308961, 2.063929, 12.917773], [5.22901, 4.902119, 16.237955], [10.143491, 5.847369, 14.577864], [5.22901, 4.902119, 12.917773], [8.508351, 4.90332, 16.239845], [6.873211, 5.847368, 14.577864], [8.508351, 4.90332, 12.915884], [3.59038, 2.063928, 16.237955], [8.508351, 3.015224, 14.577864], [3.59038, 2.063928, 12.917773], [6.867641, 2.063929, 16.237955], [5.229011, 3.009992, 14.577864], [6.867641, 2.063929, 12.917773], [-4.60901, 10.582103, 16.237955], [0.305471, 11.527353, 14.577864], [-4.60901, 10.582103, 12.917773], [-1.329669, 10.583304, 16.239845], [-2.964809, 11.527352, 14.577864], [-1.329669, 10.583304, 12.915884], [6.86972, 7.743912, 16.237955], [-1.329669, 8.695208, 14.577864], [6.86972, 7.743912, 12.917773], [-2.970379, 7.743913, 16.237955], [-4.609009, 8.689976, 14.577864], [-2.970379, 7.743913, 12.917773], [1.949671, 10.582103, 16.237955], [6.864151, 11.527353, 14.577864], [1.949671, 10.582103, 12.917773], [5.229011, 10.583304, 16.239845], [3.593872, 11.527352, 14.577864], [5.229011, 10.583304, 12.915884], [0.31104, 7.743912, 16.237955], [5.229011, 8.695208, 14.577864], [0.31104, 7.743912, 12.917773], [3.588302, 7.743913, 16.237955], [1.949671, 8.689976, 14.577864], [3.588302, 7.743913, 12.917773]]}, "relaxed": {"symbols": ["S", "Pt", "Se", "S", "Pt", "Se", "S", "Pt", "Se", "S", "Pt", "Se", "S", "Pt", "Se", "S", "Pt", "Se", "S", "Pt", "Se", "S", "Pt", "Se", "S", "Pt", "Se", "S", "Pt", "Se", "S", "Pt", "Se", "S", "Pt", "Se", "S", "Pt", "Se", "Se", "Mo", "Se", "Se", "Mo", "Se", "Se", "Mo", "Se", "Se", "W", "Se", "Se", "Mo", "Se", "Se", "Mo", "Se", "Se", "Mo", "Se", "Se", "W", "Se", "Se", "Mo", "Se", "Se", "Mo", "Se", "Se", "Mo", "Se", "Se", "W", "Se", "Se", "Mo", "Se", "Se", "Mo", "Se", "Se", "Mo", "Se", "Se", "W", "Se"], "cell": [[13.117361, 0.0, 0.0], [-6.558679, 11.359968, 0.0], [0.0, 0.0, 23.289528]], "positions": [[-1.513948, 9.026233, 9.549363], [-3.025749, 10.484656, 8.337752], [-3.531862, 8.445375, 7.001599], [2.017467, 8.158785, 9.54932], [0.504456, 9.612287, 8.339995], [0.000365, 7.57347, 7.003209], [5.54724, 7.280039, 9.548158], [4.034202, 8.737415, 8.337472], [3.533138, 6.699416, 7.001155], [9.080378, 6.409144, 9.547206], [7.566805, 7.863235, 8.336108], [7.063509, 5.825336, 7.0], [-0.497583, 5.538037, 9.544246], [-2.018125, 6.991818, 8.338886], [-2.523681, 4.952154, 7.001479], [3.033052, 4.659137, 9.543704], [1.51396, 6.117502, 8.338296], [1.01052, 4.079022, 7.001953], [6.559234, 3.787653, 9.547322], [5.045831, 5.2427, 8.33654], [4.541371, 3.205226, 7.000838], [10.088219, 2.920339, 9.541733], [8.576171, 4.37036, 8.33646], [8.070762, 2.331049, 7.001013], [0.50768, 2.038953, 9.533699], [-1.008989, 3.497644, 8.3358], [11.602831, 1.457066, 7.001939], [4.039224, 1.159671, 9.544406], [2.524904, 2.621419, 8.335566], [2.018617, 0.581848, 7.001876], [7.564913, 0.293423, 9.546974], [6.05499, 1.747595, 8.337535], [-1.009185, 11.069066, 7.002267], [4.532974, 10.779989, 9.539748], [9.583788, 0.874787, 8.336573], [2.521568, 10.195364, 7.002252], [-5.048757, 9.896014, 9.540788], [-0.00066, -0.000877, 8.335822], [6.053662, 9.319618, 7.001268], [-1.330439, 4.903516, 16.285598], [3.584125, 5.84765, 14.613024], [-1.334796, 4.898897, 12.945996], [1.949282, 4.904414, 16.287931], [0.311774, 5.847949, 14.615149], [1.943119, 4.904852, 12.942985], [10.14725, 2.062938, 16.28692], [1.948845, 3.017275, 14.619467], [10.148994, 2.055889, 12.949298], [0.309864, 2.063695, 16.288673], [-1.331538, 3.009214, 14.619972], [0.30748, 2.063472, 12.957472], [5.22916, 4.903065, 16.28347], [-2.975662, 5.847662, 14.6137], [5.227205, 4.904248, 12.938467], [8.507587, 4.903254, 16.286327], [6.873253, 5.847206, 14.612102], [8.50823, 4.900591, 12.937395], [3.59045, 2.06418, 16.28629], [8.507534, 3.013995, 14.61407], [3.585783, 2.069229, 12.946935], [6.868441, 2.063174, 16.284041], [5.229996, 3.011045, 14.613231], [6.868235, 2.062385, 12.938719], [-4.60777, 10.582506, 16.286429], [6.865189, 0.167235, 14.612782], [-4.604984, 10.589171, 12.949835], [-1.329197, 10.58331, 16.286432], [3.59573, 0.169829, 14.616523], [-1.328311, 10.587024, 12.937166], [6.869536, 7.742919, 16.284852], [-1.329735, 8.696104, 14.612463], [6.87343, 7.745364, 12.94153], [-2.969164, 7.743414, 16.284085], [-4.606915, 8.690437, 14.614726], [-2.968889, 7.74556, 12.938619], [1.949308, 10.58191, 16.284137], [0.30696, 0.167128, 14.621499], [1.95297, 10.579197, 12.940633], [5.228896, 10.582171, 16.289528], [10.153157, 0.164554, 14.617667], [5.235906, 10.581749, 12.949273], [0.309999, 7.743794, 16.28415], [5.23039, 8.69327, 14.615478], [0.307733, 7.742672, 12.938115], [3.589068, 7.742914, 16.284192], [1.950117, 8.688118, 14.612627], [3.590326, 7.743198, 12.939219]]}}, "run_times": ["r²SCAN+rVV10 relaxation of a free sheet in VASP, on 9×9 k-points (3 atoms): 334 s on 16 vCPUs (Intel Xeon).", "r²SCAN and HSE06 bands of a free sheet in VASP, on 18×18 k-points (3 atoms): 274 s on 16 vCPUs (AMD EPYC).", "r²SCAN bands of a free sheet with spin–orbit coupling in VASP, on 36×36 k-points (3 atoms): 374 s on 16 vCPUs (Intel Xeon).", "r²SCAN+rVV10 relaxation of a free sheet in VASP, on 5×5 k-points (12 atoms): 1,054 s on 16 vCPUs (AMD EPYC).", "r²SCAN and HSE06 bands of a free sheet in VASP, on 6×6 k-points (12 atoms): 244 s on 60 vCPUs (AMD EPYC).", "r²SCAN bands of a free sheet with spin–orbit coupling in VASP, on 6×6 k-points (12 atoms): 216 s on 60 vCPUs (AMD EPYC).", "r²SCAN+rVV10 search for the stack's spacing in VASP, on 2×2 k-points (87 atoms): 1,986 s on 60 vCPUs (AMD EPYC).", "r²SCAN+rVV10 relaxation of the stack in VASP, on 2×2 k-points (87 atoms): 2,276 s on 60 vCPUs (AMD EPYC).", "r²SCAN+rVV10 energy and dipole of the stack in VASP, on 2×2 k-points (87 atoms): 1,764 s on 60 vCPUs (AMD EPYC).", "r²SCAN+rVV10 energy and dipole of the stack's lower sheet in VASP, on 2×2 k-points (39 atoms): 805 s on 60 vCPUs (AMD EPYC).", "r²SCAN+rVV10 energy and dipole of the stack's upper sheet in VASP, on 2×2 k-points (48 atoms): 457 s on 60 vCPUs (Intel Xeon)."]}